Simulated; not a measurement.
{"material": "amorphous SiO₂/largely crystalline HfO₂ with an oxide layer of 75% Ce and 25% Tc", "family": "dipole layers between amorphous silica and largely crystalline hafnia", "design": {"dopant": "Ce", "codopant": "Tc", "share": 25}, "added_cations_1e14_per_cm2": {"Ce": 5.44, "Tc": 1.81}, "method": "Learned potentials made this structure. NEP89 quenched the two films, and PET-MAD relaxed them, and then, with every mass set to 25 u, melted the middle of the stack at 5000 K, held it at 3200 K for 4.5 ps, cooled it to 1400 K in 9 ps and then to 100 K, and relaxed it. r²SCAN at 500 eV (PAW, Γ point, dipole correction) then relaxed it for up to 12 steps, towards 0.12 eV/Å. Atoms tagged 0 stayed where the potentials put them, and those tagged 2 moved as one body. The undoped stacks' and crystalline oxides' values were calculated beforehand in the DFT code, with the same PAW files. A threshold shift is the vacuum step of a blank, which is the same stack with a layer of HfO₂, less this stack's. In trials with Tc alone, no chain of bonds joined the silica to the hafnia in 8 of 11 cells. The shift of such a cell is that of two separate faces with the oxide between them, and not of a bonded gate stack.", "check_against_measurements": "This method missed its check: for six elements, differences between mean shifts were 0.32 V off, where 0.25 was allowed and predicting no change gives 0.44. That supports a large change's direction, and not its size. The other quantities are unchecked. No measured shift was compared for Ce. No measured shift was compared for Tc.", "limits": "There is no silicon channel, gate metal or fixed charge, and the layer was put at the interface by hand. The potentials have no explicit long-range electrostatics. PET-MAD's energies favour large dipoles more than r²SCAN's do, so it probably exaggerates differences between layers. The slab's free faces can set its gap. The melt's height is fixed by an assumed volume for each oxide, which the added thickness mostly repeats.", "note": "This is one small glass. Its step scatters from glass to glass by 0.6 to 1.2 V, depending on the layer, so only the mean of many is a prediction. A state's shares are as the DFT code divides it among the atoms, and another division would give other shares.", "zero_of_the_shifts": "The blank only adds HfO₂ to HfO₂, which should shift nothing, yet its vacuum step lies 0.26 ± 0.05 V from that of the stack with no layer, for an unknown cause. So the zero of these shifts is unsure by about that much, and those from the blank were mostly more negative than the measured ones.", "threshold_shift_of_all_cells_V": {"mean": -0.52, "standard_error": 0.061, "cells": 114, "mean_from_the_stack_with_no_layer": -0.253}, "r2SCAN": {"vacuum_step_hafnia_less_silica_eV": -0.431, "slab_gap_eV": 0.82, "highest_filled_state_shares": {"O": 0.95, "Si": 0.0, "Hf": 0.05, "Ce": 0.0, "Tc": 0.0}, "lowest_empty_state_shares": {"O": 0.03, "Si": 0.0, "Hf": 0.0, "Ce": 0.97, "Tc": 0.0}, "threshold_shift_V": -1.513, "largest_force_left_eV_per_angstrom": 0.298, "dopants": {"Ce": {"effective_coordination_number": 3.89, "oxygen_bond_angstrom": 2.118, "share_of_its_oxygens_on_Si": 0.39, "share_of_its_oxygens_on_Hf": 0.48}, "Tc": {"effective_coordination_number": 3.96, "oxygen_bond_angstrom": 1.708, "share_of_its_oxygens_on_Si": 0.0, "share_of_its_oxygens_on_Hf": 0.38}}, "Si_O_Si_bridges": 39, "oxygens_on_one_Si": 18, "O_O_bonds": 0}, "structure_from_the_learned_potentials": {"cell_angstrom": [10.5, 10.5, 31.0], "elements": "O O O O O Si Si O Si Si Si Si O O O O O O Si O O O Si O Si Si O Si Si O O O O O O Si O O O O Si O O O O Si Si Si O O O Si Si Si O O O O O O O Si O O O Si O O Si Si O O Hf Hf O Hf Hf O Hf O O O O O Hf O O O O Hf O O Hf Hf Hf Hf Hf O Hf O O Hf Hf O O O O O O O O Hf O O Hf O Hf O O O O O Hf O O Hf O O O O O Hf O O O O Hf O Hf O O O Hf O O O Ce O O O Tc Ce O O O Ce O Ce O Ce O O O O Ce O O O O Tc O", "tags": "111000101010110100111100010011000101110011101011010100111101110001110000212121122211121111122121111122212111222222222221211111122122211121121222111111111111111111111111111", "positions_angstrom": [[7.77, 0.399, 10.398], [2.301, 5.825, 10.902], [0.112, 6.691, 11.887], [3.056, 2.138, 5.578], [9.836, 2.84, 7.871], [6.588, 8.017, 8.828], [0.38, 4.298, 14.618], [6.633, 6.939, 7.624], [1.897, 6.532, 9.49], [5.746, 5.693, 7.136], [0.127, 2.425, 11.426], [9.728, 3.36, 6.317], [9.661, 9.165, 10.612], [7.604, 4.462, 16.088], [7.892, 8.933, 8.673], [6.956, 4.973, 13.802], [4.562, 0.267, 6.746], [6.863, 2.815, 7.811], [7.558, 6.534, 11.059], [3.981, 1.192, 11.445], [9.008, 2.436, 11.444], [6.352, 7.432, 10.32], [1.737, 2.535, 6.412], [1.404, 1.349, 7.488], [3.181, 6.99, 6.991], [1.12, 5.384, 12.0], [0.522, 5.616, 8.82], [4.098, 9.515, 7.612], [10.113, 7.579, 10.603], [4.438, 4.75, 17.077], [2.936, 9.624, 8.764], [5.341, 8.984, 8.501], [10.031, 4.957, 6.442], [9.388, 2.38, 17.805], [1.696, 6.51, 6.59], [5.204, 2.23, 11.581], [0.982, 7.849, 9.736], [5.785, 2.783, 18.128], [3.284, 7.019, 8.626], [5.412, 4.876, 8.497], [9.366, 1.044, 16.844], [0.633, 1.788, 9.933], [8.84, 6.696, 10.06], [1.871, 3.975, 7.18], [0.803, 1.213, 12.268], [6.883, 3.196, 6.216], [8.008, 5.489, 14.915], [4.31, 3.429, 18.032], [3.531, 8.483, 6.49], [8.645, 1.16, 15.424], [0.426, 2.668, 5.456], [5.93, 4.887, 12.584], [5.512, 3.273, 8.611], [0.095, 1.511, 8.444], [0.591, 3.964, 11.409], [7.877, 7.317, 12.409], [4.984, 3.578, 12.463], [9.785, 9.275, 14.892], [6.562, 4.777, 6.087], [6.539, 1.616, 12.266], [8.769, 0.312, 12.897], [8.73, 9.982, 9.511], [9.449, 0.382, 8.346], [4.343, 6.039, 6.411], [8.344, 2.953, 5.609], [8.002, 1.205, 11.789], [5.575, 2.736, 10.091], [6.925, 5.067, 11.26], [0.892, 5.282, 7.282], [4.426, 1.811, 6.369], [4.299, 2.592, 7.792], [5.72, 2.302, 5.521], [7.424, 1.856, 25.114], [0.432, 3.373, 21.353], [2.172, 0.712, 25.533], [1.103, 2.718, 17.568], [3.924, 1.863, 25.113], [5.494, 9.543, 21.851], [9.477, 0.015, 19.876], [2.168, 5.966, 25.541], [0.421, 3.116, 23.535], [9.172, 8.406, 25.482], [2.105, 2.018, 21.551], [5.763, 10.5, 18.237], [2.355, 0.465, 20.331], [5.676, 0.712, 25.536], [2.251, 9.707, 21.88], [7.423, 3.902, 20.189], [0.806, 0.703, 19.148], [5.587, 0.367, 20.394], [8.15, 6.848, 21.132], [0.419, 5.641, 23.726], [3.919, 7.116, 25.111], [3.769, 8.303, 21.395], [9.172, 9.774, 24.004], [3.998, 3.098, 21.406], [7.795, 2.504, 21.53], [5.496, 4.559, 21.918], [10.336, 0.842, 14.234], [6.482, 5.761, 18.702], [9.169, 5.964, 25.544], [0.421, 1.859, 25.114], [5.673, 9.777, 24.008], [3.849, 9.578, 19.843], [5.671, 5.968, 25.54], [7.377, 8.245, 18.141], [3.068, 2.512, 17.554], [4.904, 6.128, 12.64], [7.424, 0.391, 23.716], [5.671, 3.154, 25.488], [9.172, 3.151, 25.496], [2.171, 9.78, 24.005], [2.168, 8.407, 25.477], [0.42, 8.367, 23.524], [7.422, 7.113, 25.113], [0.42, 0.394, 23.718], [9.171, 4.523, 24.021], [7.431, 3.114, 23.535], [5.668, 8.408, 25.483], [2.577, 6.5, 18.416], [3.922, 8.368, 23.525], [10.123, 8.533, 19.384], [6.598, 5.776, 20.712], [1.134, 3.616, 19.358], [9.69, 1.805, 21.002], [4.516, 6.315, 18.245], [7.918, 7.056, 15.372], [7.426, 8.363, 23.526], [3.92, 5.64, 23.728], [2.353, 4.444, 21.831], [3.925, 0.394, 23.72], [5.671, 4.528, 24.018], [2.173, 3.154, 25.488], [1.502, 8.332, 16.361], [9.13, 4.042, 22.033], [9.412, 9.604, 21.694], [0.42, 7.115, 25.11], [4.842, 6.878, 20.327], [2.063, 5.512, 20.028], [9.17, 0.707, 25.534], [2.097, 7.184, 21.138], [7.423, 5.64, 23.727], [2.168, 4.527, 24.017], [3.923, 3.116, 23.531], [6.028, 9.33, 13.153], [0.471, 1.085, 16.334], [9.725, 7.788, 17.304], [1.706, 10.254, 14.284], [3.924, 4.248, 19.517], [6.616, 9.73, 15.747], [2.583, 9.246, 15.394], [8.034, 8.851, 13.965], [1.425, 5.094, 13.563], [0.027, 2.837, 14.034], [0.171, 5.491, 20.629], [4.717, 8.151, 12.286], [3.533, 10.24, 16.357], [2.34, 0.01, 10.654], [3.582, 8.194, 14.466], [10.139, 7.499, 21.367], [9.358, 6.015, 17.79], [9.568, 5.257, 14.527], [8.967, 10.27, 17.761], [7.562, 0.779, 20.169], [7.658, 3.955, 18.015], [2.764, 8.926, 11.769], [4.011, 1.6, 19.978], [4.895, 7.999, 17.125], [5.773, 1.932, 21.677], [6.22, 9.159, 17.291], [0.927, 4.091, 16.128]]}, "structure_after_r2SCAN": {"cell_angstrom": [10.5, 10.5, 31.0], "elements": "O O O O O Si Si O Si Si Si Si O O O O O O Si O O O Si O Si Si O Si Si O O O O O O Si O O O O Si O O O O Si Si Si O O O Si Si Si O O O O O O O Si O O O Si O O Si Si O O Hf Hf O Hf Hf O Hf O O O O O Hf O O O O Hf O O Hf Hf Hf Hf Hf O Hf O O Hf Hf O O O O O O O O Hf O O Hf O Hf O O O O O Hf O O Hf O O O O O Hf O O O O Hf O Hf O O O Hf O O O Ce O O O Tc Ce O O O Ce O Ce O Ce O O O O Ce O O O O Tc O", "tags": "111000101010110100111100010011000101110011101011010100111101110001110000212121122211121111122121111122212111222222222221211111122122211121121222111111111111111111111111111", "positions_angstrom": [[7.783, 0.369, 10.456], [2.296, 5.804, 10.931], [0.137, 6.722, 11.955], [3.056, 2.138, 5.578], [9.836, 2.84, 7.871], [6.588, 8.017, 8.828], [0.321, 4.375, 14.711], [6.633, 6.939, 7.624], [1.912, 6.516, 9.515], [5.746, 5.693, 7.136], [0.17, 2.43, 11.417], [9.728, 3.36, 6.317], [9.696, 9.188, 10.61], [7.65, 4.74, 16.371], [7.892, 8.933, 8.673], [6.933, 4.899, 13.991], [4.562, 0.267, 6.746], [6.863, 2.815, 7.811], [7.535, 6.63, 11.16], [4.015, 1.278, 11.511], [9.054, 2.444, 11.383], [6.331, 7.401, 10.292], [1.737, 2.535, 6.412], [1.404, 1.349, 7.488], [3.181, 6.99, 6.991], [1.128, 5.393, 12.06], [0.522, 5.616, 8.82], [4.098, 9.515, 7.612], [10.145, 7.603, 10.663], [4.238, 4.824, 17.287], [2.936, 9.624, 8.764], [5.341, 8.984, 8.501], [10.031, 4.957, 6.442], [9.162, 2.469, 17.817], [1.696, 6.51, 6.59], [5.239, 2.324, 11.624], [1.015, 7.838, 9.797], [5.496, 2.787, 18.345], [3.284, 7.019, 8.626], [5.412, 4.876, 8.497], [9.32, 1.072, 16.949], [0.67, 1.771, 9.931], [8.843, 6.732, 10.192], [1.871, 3.975, 7.18], [0.855, 1.26, 12.309], [6.883, 3.196, 6.216], [7.97, 5.583, 15.044], [4.053, 3.529, 18.268], [3.531, 8.483, 6.49], [8.673, 0.969, 15.481], [0.426, 2.668, 5.456], [5.952, 4.95, 12.727], [5.512, 3.273, 8.611], [0.095, 1.511, 8.444], [0.623, 3.969, 11.445], [7.641, 7.562, 12.448], [4.99, 3.662, 12.505], [10.143, 9.353, 14.718], [6.562, 4.777, 6.087], [6.6, 1.726, 12.263], [8.85, 0.416, 12.943], [8.734, 9.98, 9.522], [9.449, 0.382, 8.346], [4.343, 6.039, 6.411], [8.344, 2.953, 5.609], [8.051, 1.24, 11.813], [5.56, 2.787, 10.107], [6.972, 5.147, 11.433], [0.892, 5.282, 7.282], [4.426, 1.811, 6.369], [4.299, 2.592, 7.792], [5.72, 2.302, 5.521], [7.296, 2.088, 25.338], [0.293, 3.598, 21.584], [2.043, 0.944, 25.758], [0.87, 2.905, 17.788], [3.795, 2.094, 25.338], [5.364, 9.775, 22.046], [9.354, 0.271, 20.128], [2.04, 6.198, 25.766], [0.293, 3.348, 23.759], [9.043, 8.638, 25.707], [1.966, 2.239, 21.752], [5.964, 10.228, 18.637], [2.216, 0.689, 20.533], [5.548, 0.944, 25.761], [2.138, 9.936, 22.084], [7.313, 4.061, 20.355], [0.662, 1.006, 19.344], [5.463, 0.566, 20.577], [7.96, 7.097, 21.214], [0.29, 5.873, 23.951], [3.791, 7.348, 25.336], [3.645, 8.536, 21.6], [9.044, 10.005, 24.229], [3.87, 3.297, 21.652], [7.656, 2.719, 21.774], [5.379, 4.772, 22.115], [10.46, 0.93, 14.31], [6.303, 5.832, 18.853], [9.041, 6.196, 25.769], [0.292, 2.091, 25.339], [5.544, 10.009, 24.233], [3.708, 9.795, 20.029], [5.543, 6.2, 25.765], [7.65, 8.077, 18.127], [2.813, 2.615, 17.822], [4.976, 6.235, 12.82], [7.296, 0.623, 23.941], [5.542, 3.386, 25.713], [9.044, 3.382, 25.721], [2.042, 10.012, 24.229], [2.04, 8.639, 25.702], [0.292, 8.599, 23.749], [7.294, 7.345, 25.338], [0.292, 0.626, 23.943], [9.043, 4.755, 24.246], [7.302, 3.346, 23.76], [5.539, 8.64, 25.708], [2.382, 6.752, 18.611], [3.794, 8.6, 23.75], [10.251, 8.837, 19.749], [6.465, 5.944, 20.852], [0.909, 3.859, 19.552], [9.563, 2.021, 21.249], [4.338, 6.411, 18.44], [7.784, 7.172, 15.28], [7.298, 8.595, 23.751], [3.792, 5.872, 23.953], [2.217, 4.66, 22.04], [3.796, 0.626, 23.945], [5.543, 4.76, 24.243], [2.045, 3.385, 25.713], [1.911, 8.935, 16.653], [8.984, 4.278, 22.241], [9.239, 9.838, 21.927], [0.291, 7.347, 25.335], [4.694, 7.055, 20.479], [1.902, 5.749, 20.274], [9.042, 0.939, 25.759], [1.992, 7.395, 21.381], [7.295, 5.872, 23.952], [2.04, 4.758, 24.242], [3.795, 3.348, 23.756], [6.169, 9.628, 13.408], [0.417, 1.218, 16.5], [10.335, 8.078, 17.735], [2.052, 10.795, 14.5], [3.739, 4.424, 19.714], [6.761, 9.74, 16.031], [2.944, 9.721, 15.536], [8.195, 9.038, 14.186], [1.389, 5.116, 13.634], [-0.026, 2.912, 14.129], [0.034, 5.748, 20.892], [5.054, 8.289, 12.516], [4.088, 10.61, 16.372], [2.452, 0.007, 10.7], [3.723, 8.543, 14.549], [9.972, 7.721, 21.674], [9.828, 6.344, 17.868], [9.509, 5.332, 14.588], [8.974, 10.36, 17.97], [7.449, 1.047, 20.356], [7.336, 3.906, 18.187], [3.121, 8.957, 11.685], [3.88, 1.809, 20.221], [4.99, 7.98, 17.279], [5.652, 2.136, 21.889], [6.4, 9.02, 17.511], [0.829, 4.188, 16.238]]}, "run_times": ["melt and quench of 2 cells with the learned potential PET-MAD, 64 runs (171 atoms): 2,659 to 7,281 s each on 4 vCPUs (AMD EPYC, Intel Xeon).", "r²SCAN relaxation, 127 runs (171 atoms): 703 to 15,956 s each on 16 vCPUs (AMD EPYC, Intel Xeon).", "HSE06 single point, 4 runs (171 atoms): 905 to 3,491 s each on 16 vCPUs (AMD EPYC, Intel Xeon).", "r²SCAN relaxation, with no result as it passed its time limit: 21,604 s on 16 vCPUs (AMD EPYC)."]}